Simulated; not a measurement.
{"formula": "YAsOSe2", "space_group": "P4/nmm", "property": "relaxed structure and formation energy", "method": {"name": "r²SCAN+rVV10", "program": "dft", "known_error": "On layered crystals in our tests, it missed measured formation enthalpies by 0.08 eV per atom and volumes by 1.9% on average. Its competing phases and elements may have used any of our builds. Put on one zero, their energies agreed within 0.13 meV per atom in nine of ten, but about one magnetic run in fifty ended in another state."}, "notes": ["A learned potential took the relaxation's first steps, and DFT finished it. No distortion of lower symmetry was looked for, except any that an order of spins or orbitals brings, so the crystal may be unstable against one.", "The hull is built from a list of measured and predicted phases of these elements, in the same method. Most of those were relaxed by a learned potential and then loosely by DFT, which in a few left the potential's cell as it was.", "In our tests the cohesive energies of 22 transition metals missed by 0.4 eV per atom on average, and a compound carries its elements' errors in proportion.", "A label such as Se1 counts that element's sites, in the structure's order.", "Our list of phases has no other structure of this formula, so none was compared."], "caution": "Some of these results are doubtful; see the notes after them.", "values": {"formation_energy_eV_per_atom": -1.763, "energy_above_hull_meV_per_atom": 40, "cohesive_energy_eV_per_atom": 4.89, "band_gap_eV": 0.16, "gap_is_direct": true, "least_direct_gap_eV": 0.16, "density_g_per_cm3": 5.51, "volume_Å3_per_atom": 20.37, "magnetic_order": "none", "dimensions_of_bonding": 2, "is_polar": false, "nearest_neighbours_Å": {"Y–O": 2.23, "As–Se": 2.36}, "neighbours": {"Y": "4 O at 2.23 Å and 4 Se at 3.11 Å [1 more Se at 3.84 Å]", "As": "5 Se (1 at 2.36 and 4 at 2.74 Å) [AsSe₅ square pyramid]", "O": "4 Y at 2.23 Å", "Se1": "4 As at 2.74 Å", "Se2": "1 As at 2.36 Å and 4 Y at 3.11 Å"}, "shortest_distances_of_other_pairs_Å": {"Y–Y": 3.54}, "lowest_mixture_of_other_formulas": [{"formula": "As2Se3", "space_group": "P2_1/c", "share_of_atoms": 0.5, "formation_energy_eV_per_atom": -0.137, "structure_is_from": "the Materials Project"}, {"formula": "Y2O2Se", "space_group": "P-3m1", "share_of_atoms": 0.5, "formation_energy_eV_per_atom": -3.469, "structure_is_from": "the Materials Project"}], "energy_above_that_mixture_meV_per_atom": 40}, "structure": {"origin_choice": 2, "cell": {"a": 3.821, "c": 13.956}, "sites": [["Y", "2c", 0.25, 0.25, 0.0819], ["As", "2c", 0.25, 0.25, 0.6376], ["O", "2a", 0.75, 0.25, 0], ["Se", "2c", 0.25, 0.25, 0.3936], ["Se", "2c", 0.25, 0.25, 0.8069]], "relaxed_in": "r²SCAN+rVV10", "before_relaxation": {"source": "a guess, made by putting other elements into a structure that a learned potential had relaxed, and scaling its cell", "space_group": "P4/nmm", "origin_choice": 2, "cell": {"a": 3.919, "c": 14.133}, "sites": [["Y", "2c", 0.25, 0.25, 0.0839], ["As", "2c", 0.25, 0.25, 0.635], ["O", "2a", 0.75, 0.25, 0], ["Se", "2c", 0.25, 0.25, 0.3914], ["Se", "2c", 0.25, 0.25, 0.809]]}}, "notes_on_the_results": {"notes": ["With a gap as narrow as this crystal's, r²SCAN+rVV10 can put the wrong valley lowest, as it does in Ge.", "Through its 4 O and 4 Se, Y shares faces with 4 Y, edges with 4 Y, and corners with 4 Y and 4 As. Through its 5 Se, As shares edges with 4 As, and corners with 4 Y and 4 As (As–Se–As 162°).", "The strongest bonds, judged by their lengths, form layers, and the shortest contact between those is As–Se at 3.40 Å.", "The formation energy is relative to hcp Y (ferromagnetic in r²SCAN+rVV10, unlike the real metal; the moments lower that metal by about 40 meV per Y atom), grey As, O₂ molecules and trigonal Se.", "No moments survive from a start with parallel spins.", "The band gap is direct, at a point near k = (0.48, 0, 0.5). The valence bands are as high at a point near k = (0.48, 0, 0.21), to within 0.01 eV. Here k is in the reciprocal axes of the conventional cell.", "In r²SCAN+rVV10, a gap as narrow as this crystal's is often half the real one, or less."]}, "run_times": {"relaxation_and_ground_state": ["The learned potential PET-MAD, first guess at the structure, which DFT may not use (10 atoms): 13 s on 4 vCPUs (AMD EPYC).", "r²SCAN+rVV10 single point, 4 runs (10 atoms): from 8 s (64 k-points, light settings) to 17 s (256 k-points) on 4 vCPUs (AMD EPYC), summing to 55 s.", "r²SCAN+rVV10 relaxation, 2 runs (10 atoms): 10 s (196 k-points, 4 steps) and 11 s (128 k-points, 7 steps) on 16 vCPUs (AMD EPYC).", "r²SCAN+rVV10 single point with band energies (10 atoms, 128 k-points, bands at 87 k-points): 8 s on 16 vCPUs (AMD EPYC).", "r²SCAN+rVV10 single point with band energies, 3 runs (10 atoms, 128 k-points): from 14 s (bands at 28 k-points) to 16 s (bands at 34 k-points) on 4 vCPUs (AMD EPYC), summing to 46 s.", "Together these used 15 vCPU-minutes."]}}